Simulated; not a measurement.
{"material": "amorphous Ge₄₀Te₄₃S₁₇", "nominal_atomic_percent": {"Ge": 40.0, "S": 17.0, "Te": 43.0}, "how_its_cells_were_made": "A learned potential (a NEP) cooled 6 melts of about 100 atoms (starting temperature 1200 K) at 0.7 K/ps, under 0.3 GPa, and another, PET-MAD, annealed them. VASP, in r²SCAN+rVV10 without spin, then relaxed each glass's atoms and volume at 0 K. The melts were cooled under a load, which was chosen to bring six trial glasses near their measured densities. So fast a quench leaves more disorder than a real glass has, and the composition may really crystallise or unmix.", "cell": "Number 6 of 6. One cell's values scatter about the glass's.", "atoms_in_the_cell": {"Ge": 40, "S": 17, "Te": 43}, "structure": {"method": "A learned potential's quench, last relaxed in r²SCAN+rVV10 by our DFT code.", "cubic_cell_side_angstrom": 14.437, "positions_angstrom": {"Ge": [[4.67, 12.35, 12.86], [3.3, 9.56, 2.11], [8.47, 10.73, 7.78], [12.78, 3.04, 9.9], [10.18, 12.77, 5.71], [2.26, 6.89, 4.09], [9.2, 7.58, 2.87], [0.84, 2.17, 3.87], [4.0, 11.22, 8.27], [7.73, 2.68, 11.47], [9.48, 0.74, 0.24], [5.81, 1.35, 8.08], [11.93, 0.6, 12.28], [6.8, 13.48, 6.8], [5.03, 12.43, 2.45], [1.62, 14.11, 8.24], [5.35, 6.97, 7.23], [8.74, 6.51, 10.12], [13.16, 11.76, 8.15], [11.35, 9.18, 6.43], [13.28, 1.73, 1.09], [14.03, 0.42, 7.03], [4.19, 8.43, 0.04], [6.52, 5.88, 0.47], [3.99, 0.69, 11.17], [10.66, 11.54, 12.04], [9.82, 8.3, 13.64], [7.84, 8.94, 9.6], [11.59, 9.63, 1.98], [5.47, 1.2, 0.94], [8.23, 1.29, 4.2], [1.43, 5.33, 0.9], [4.06, 8.04, 5.41], [11.64, 12.84, 1.01], [9.76, 4.69, 8.64], [1.06, 8.27, 7.8], [12.41, 6.73, 10.36], [1.55, 4.18, 7.2], [9.05, 3.52, 6.46], [7.91, 6.16, 4.33]], "S": [[13.58, 1.18, 10.86], [2.71, 9.45, 6.58], [2.48, 4.99, 2.88], [12.53, 11.55, 2.62], [6.4, 8.2, 0.1], [1.43, 8.56, 2.84], [10.56, 2.98, 9.95], [9.9, 11.98, 14.41], [9.36, 10.38, 5.68], [10.51, 6.6, 11.61], [10.89, 0.18, 2.11], [2.23, 2.73, 5.5], [9.57, 4.66, 4.57], [8.92, 13.02, 7.8], [7.66, 2.05, 9.18], [6.19, 11.24, 7.05], [12.26, 13.8, 7.92]], "Te": [[8.98, 9.91, 1.67], [11.65, 7.81, 3.88], [3.5, 5.98, 13.82], [5.26, 9.78, 3.85], [6.56, 2.72, 5.74], [7.87, 7.16, 6.72], [5.6, 13.19, 10.44], [2.4, 1.86, 9.47], [4.52, 4.58, 7.62], [13.34, 6.14, 1.24], [13.98, 4.88, 11.29], [5.72, 5.53, 3.22], [5.22, 8.36, 9.46], [3.42, 9.99, 12.47], [13.56, 10.65, 5.85], [0.83, 12.06, 9.72], [2.55, 11.95, 1.52], [2.61, 13.95, 13.01], [5.16, 2.6, 12.45], [13.3, 2.94, 7.28], [14.1, 14.34, 4.48], [1.0, 3.01, 14.15], [1.38, 7.7, 11.78], [0.39, 6.37, 5.83], [10.5, 1.52, 5.51], [13.61, 9.04, 10.66], [8.06, 10.44, 11.73], [2.57, 6.51, 9.47], [11.35, 2.7, 13.8], [4.61, 0.43, 3.56], [13.4, 13.29, 13.6], [12.62, 8.7, 14.19], [7.87, 2.39, 1.8], [9.43, 5.98, 0.8], [3.31, 13.23, 6.53], [2.49, 1.58, 1.86], [11.85, 6.13, 7.89], [6.52, 13.17, 0.17], [6.79, 5.29, 11.29], [11.16, 10.45, 9.18], [13.21, 3.68, 3.06], [9.86, 13.99, 11.22], [7.8, 13.16, 4.2]]}}, "density": {"method": "The volume that VASP's r²SCAN+rVV10 gave after the learned potential's quench.", "known_error": "It was about 4% under the measured density in 32 chalcogenide glasses and films.", "g_per_cm3": 4.93}, "thermal_conductivity": {"method": "Calculated by the harmonic theory of Allen and Feldman, in r²SCAN+rVV10 without spin, by our plane-wave PAW DFT code. That relaxed the cell's atoms again at its volume, to 0.003 eV/Å, and found its force constants by perturbation theory, at 300 eV and Γ. They were interpolated to 4×4×4 wavevectors, with the long-ranged forces of the Born charges. A mode's diffusivity sums its couplings to the others by the heat flux, and we gave that sum's delta function a Gaussian's standard deviation of 0.37 meV, which is four spacings of the lower half of the modes. The modes have Bose–Einstein statistics, and the structure is frozen at every temperature. Anharmonicity, the long free paths of sound waves, any electrons' heat and a film's interfaces are left out.", "known_error": "It usually reads low, and it failed its check on changes. For about 35 chalcogenide glasses and films at room temperature, it gave a median of about 0.75 of the measured value, and 0.6 to 1.15 for eight in ten. Most bulk selenides read about 0.7, as did Ge₂Sb₂Te₅, the best-measured film, while one laboratory's films and two Te-rich glasses mostly read high. It followed the changes among bulk Ge–Ga–Se glasses, but among like tellurides it did worse than assuming none. Other temperatures are unchecked, and many such glasses soften or crystallise below 600 K.", "at_300_k_w_per_m_k": 0.163, "along_x_y_and_z_at_300_k_w_per_m_k": [0.155, 0.176, 0.158], "by_temperature_w_per_m_k": {"100 K": 0.149, "150 K": 0.157, "200 K": 0.16, "250 K": 0.162, "300 K": 0.163, "400 K": 0.164, "500 K": 0.164, "600 K": 0.165}}, "dielectric_response": {"method": "Perturbation theory in r²SCAN+rVV10 by our DFT code, on one shifted k-point, with the ions' part from the harmonic modes at Γ. One soft mode can dominate that part in a cell.", "known_error": "These weren't checked against measurements, and defect levels in a quenched cell's gap can inflate them. In 99 chalcogenide cells the electronic constant was a median 6% above that of a method in VASP, and the static one 9%. In this cell, the program warned that the k-points may be too few for this response.", "electronic_dielectric_constant": 16.6, "static_dielectric_constant": 35.6, "mean_born_charges_e": {"Ge": 2.38, "S": -2.36, "Te": -1.28}}, "run_times": ["r²SCAN+rVV10 relaxation, perturbation theory with a field and Allen–Feldman sums in our DFT code (100 atoms): 943 s on 16 vCPUs (AMD EPYC)."]}